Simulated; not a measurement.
{"material": "amorphous Zn₅₃In₂₂Ga₁₆Sn₉ oxide", "nominal_atomic_percent": {"Ga": 7.02, "In": 9.65, "O": 56.14, "Sn": 3.95, "Zn": 23.25}, "how_its_cells_were_made": "The learned potential PET-MAD-S 1.6 cooled 6 melts of about 100 atoms (starting temperature 2900 to 3500 K) at 66 to 660 K/ps, with its pressure corrected to DFT's, to 45% of their starting temperature, and then to 300 K in a few ps. VASP, in r²SCAN+rVV10 without spin, then relaxed each glass's atoms and volume at 0 K. Springs kept the hot anions from pairing. So fast a quench leaves more disorder than a real glass has, and the composition may really crystallise or unmix.", "cell": "Number 6 of 6. One cell's values scatter about the glass's.", "atoms_in_the_cell": {"Ga": 7, "In": 11, "O": 58, "Sn": 4, "Zn": 23}, "structure": {"method": "A learned potential's quench, last relaxed in r²SCAN+rVV10 by our DFT code.", "cubic_cell_side_angstrom": 10.927, "positions_angstrom": {"Ga": [[5.74, 8.79, 5.17], [3.59, 10.11, 10.44], [2.98, 4.21, 5.77], [1.2, 6.36, 4.71], [4.33, 6.82, 7.26], [7.79, 7.03, 3.83], [8.06, 10.27, 6.72]], "In": [[8.45, 5.18, 6.78], [0.76, 1.65, 3.33], [9.2, 1.87, 1.28], [9.83, 9.08, 9.83], [1.33, 6.95, 10.79], [3.2, 4.01, 8.93], [0.94, 4.64, 1.9], [2.4, 9.39, 5.11], [0.15, 3.31, 6.52], [1.81, 8.94, 8.33], [1.84, 1.12, 8.34]], "O": [[2.11, 0.19, 3.9], [7.83, 5.4, 2.94], [6.36, 1.29, 9.87], [1.29, 4.44, 5.12], [10.17, 4.6, 8.11], [6.53, 9.92, 8.14], [5.06, 4.71, 2.54], [3.12, 6.13, 4.48], [2.25, 3.06, 7.21], [4.12, 5.01, 7.05], [7.16, 2.61, 1.63], [2.95, 7.94, 6.91], [8.3, 1.11, 7.18], [9.39, 2.78, 10.3], [0.24, 0.98, 1.38], [2.24, 2.44, 9.88], [2.2, 2.95, 2.27], [7.77, 8.51, 10.22], [8.69, 0.92, 3.2], [10.33, 3.29, 2.49], [8.85, 8.82, 7.72], [6.01, 7.63, 3.75], [10.85, 1.59, 7.75], [7.07, 10.05, 5.14], [1.07, 8.19, 4.15], [6.89, 3.88, 7.53], [3.86, 8.69, 2.76], [5.36, 7.0, 1.22], [5.16, 1.51, 6.88], [4.78, 1.15, 3.04], [8.84, 8.28, 3.03], [0.7, 10.37, 9.56], [0.1, 8.49, 0.82], [6.9, 10.31, 1.62], [1.55, 10.37, 6.79], [8.4, 6.83, 5.54], [2.45, 6.08, 1.49], [9.28, 3.91, 5.43], [0.23, 7.66, 9.04], [2.17, 5.77, 9.17], [2.76, 0.04, 0.85], [3.4, 10.66, 8.71], [5.22, 9.42, 10.72], [6.81, 2.54, 4.66], [10.68, 1.75, 5.08], [9.61, 9.9, 5.52], [7.47, 4.77, 10.74], [8.93, 0.07, 10.39], [5.36, 6.83, 8.91], [4.94, 3.99, 10.02], [2.84, 8.37, 10.22], [8.08, 6.16, 8.6], [10.76, 5.42, 0.21], [0.01, 5.98, 3.24], [0.25, 6.68, 6.28], [5.91, 7.62, 6.6], [4.38, 10.01, 5.52], [4.13, 3.15, 4.88]], "Sn": [[6.98, 10.41, 10.51], [4.01, 6.59, 2.75], [7.09, 7.93, 8.37], [9.32, 4.73, 9.96]], "Zn": [[6.61, 5.55, 1.31], [3.49, 10.64, 2.64], [4.53, 7.46, 10.5], [1.95, 1.86, 0.66], [4.03, 3.05, 2.92], [9.89, 8.06, 6.07], [4.84, 10.61, 7.44], [0.71, 6.04, 7.98], [9.54, 4.66, 3.66], [5.71, 8.87, 1.97], [6.7, 1.86, 8.04], [6.28, 5.0, 9.07], [6.2, 2.9, 0.01], [10.7, 7.92, 2.67], [6.7, 1.0, 2.74], [10.82, 0.23, 6.24], [0.85, 10.25, 0.64], [8.63, 10.03, 3.75], [9.41, 1.35, 8.96], [4.81, 1.12, 5.0], [5.69, 3.36, 6.1], [8.66, 2.01, 4.98], [6.71, 3.79, 3.25]]}}, "density": {"method": "The volume that VASP's r²SCAN+rVV10 gave after the learned potential's quench.", "known_error": "It was 4% from the measured density (root mean square) in 45 oxide glasses and dense films.", "g_per_cm3": 5.93}, "thermal_conductivity": {"method": "Calculated by the harmonic theory of Allen and Feldman, in r²SCAN+rVV10 without spin, by our plane-wave PAW DFT code. That relaxed the cell's atoms again at its volume, to 0.003 eV/Å, and found its force constants by perturbation theory, at 500 eV and Γ. They were interpolated to 4×4×4 wavevectors, with the long-ranged forces of the Born charges. A mode's diffusivity sums its couplings to the others by the heat flux, and we gave that sum's delta function a Gaussian's standard deviation of 0.93 meV, which is four spacings of the lower half of the modes. The modes have Bose–Einstein statistics, and the structure is frozen at every temperature. Anharmonicity, the long free paths of sound waves, any electrons' heat and a film's interfaces are left out.", "known_error": "It usually reads low, and it failed its check on films. For about 55 bulk oxide glasses at room temperature, it gave a median 0.8 of the measured value, and 0.65 to 1.1 for eight in ten. About a quarter of those were measured as diffusivities, which we multiplied by our own heat capacities. For 19 oxide and nitride films the median was 0.8 too, but that range was 0.5 to 1.6, and it predicted the changes between one laboratory's films no better than assuming none. In–Zn and In–Ga–Zn oxides read 0.45 to 0.75, and no oxide of Hf or Zr could be checked. Other temperatures are nearly unchecked, and the cold values can be much lower still, as Si₃N₄'s was at 100 K.", "cautions": ["Some of these results are doubtful; see the notes after them."], "at_300_k_w_per_m_k": 0.765, "along_x_y_and_z_at_300_k_w_per_m_k": [0.796, 0.799, 0.701], "by_temperature_w_per_m_k": {"100 K": 0.451, "150 K": 0.58, "200 K": 0.666, "250 K": 0.725, "300 K": 0.765, "400 K": 0.814, "500 K": 0.84, "600 K": 0.855}, "notes_on_the_results": {"cautions": ["In this cell, some interpolated modes away from Γ are imaginary, and are left out."]}}, "dielectric_response": {"method": "Perturbation theory in r²SCAN+rVV10 by our DFT code, on a shifted 2×2×2 mesh, with the ions' part from the harmonic modes at Γ. One soft mode can dominate that part in a cell.", "known_error": "These weren't themselves checked against measurements. In 356 oxide cells both constants were a median 2% above those of a method in VASP, whose static constant erred by about 25% against measured oxides. That one was 1.6 to 1.8 times too high for five of nine films with much La or Zr, and only 0.4 to 0.6 of the four highest measured constants, those of Nb₂O₅, SrTa₂O₆, LaLuO₃ and a bismuth borate.", "electronic_dielectric_constant": 4.19, "static_dielectric_constant": 27.1, "mean_born_charges_e": {"Ga": 2.85, "In": 3.21, "O": -2.06, "Sn": 3.97, "Zn": 2.11}}, "notes_on_the_results": {"remarks": ["2 of the 6 melts showed Bragg peaks at first, and ended amorphous only when cooled again, faster."]}, "run_times": ["r²SCAN+rVV10 relaxation, perturbation theory with a field and Allen–Feldman sums in our DFT code (103 atoms): 628 s on 16 vCPUs (AMD EPYC)."]}